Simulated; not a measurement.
{"title": "Diffusion of Ge through Ru₂Al₃, by Ru vacancies", "series": ["Ge in intermetallic compounds, on a host atom's site", "Guests in Ru₂Al₃, on the Ru site"], "method": "Plane-wave PAW DFT in our DFT code, in a neutral periodic cell of the ideal crystal, of fixed size, at 0 K, with no zero-point energy or spin–orbit coupling. The learned potentials PET-MAD-S 1.6 and PET-OMat-S 1.0 proposed starting structures, and give none of the values. r²SCAN relaxed them with quicker settings: a 2×2×2 k-mesh, a smearing of 0.2 eV, coarser grids, larger cores for a host's late metals, and plane waves that fade out around 390 eV. r²SCAN's energies are single points at those structures, on a 5×5×5 mesh (interpolated from a coarser one) with that cutoff at 450 eV and a search for lower electronic and magnetic states, and are extrapolated from a smearing of 0.1 eV to none. PBEsol, RPBE and optB86b-vdW gave single points on the coarse mesh, with spin only where r²SCAN has moments and with those structures stretched to each one's own lattice, and take r²SCAN's correction for the mesh.", "search": "As the barrier was high, each potential led a search of its own. In the one that is kept, the potential found 26 forms and tried 140 paths between them. Over both, r²SCAN made 33 relaxations, screened the saddles that could matter by single points, and made 24 climbing-image elastic bands, from bent starts. No saddle's vibrations were calculated. The search allows one vacancy, within 5.5 Å of the guest, and at most one host atom on a wrong site, so it leaves out clusters of vacancies. This is diffusion through the perfect lattice, while in a real film grain boundaries are often much faster.", "definitions": "The migration barrier is the highest saddle of the lowest path found on which the guest can travel without end, over the defect's lowest form. The pair has to travel as a whole, so the vacancy must also get round the guest, or leave it and come back. A binding energy is positive where the two attract. The activation energies are the highest saddle over the lone guest on its site, with and without the cost of making the vacancy, and hold at low temperature while few guests are paired. But where a vacancy costs less than the binding energy, most guests on these sites are paired in equilibrium, so the one with equilibrium vacancies counts from the pair, and equals the migration barrier. Clusters aren't allowed for. A guest that prefers another sort of site has to pay that difference too. A removed host atom goes to a reservoir at either of two limits. Each is where the host meets that pure element (hexagonal close-packed Ru; face-centred cubic Al) or, if that comes first, where the other element's vacancies cost nothing. Each method has its own limits, which are named as in r²SCAN. These are outer bounds, which ignore antisites, the host's other compounds and any that the guest would form. A relaxation volume is by how much the defect would swell the crystal at a fixed shape (which the bulk modulus also assumes), and directions are on the conventional cell's three axes.", "known_errors": "Against measurements, the main method's activation energies with equilibrium vacancies, taken at a pure element's chemical potential or midway between the two and not at these records' narrower limits, were 51% off on average (2.25 eV, and at worst 101% too high, for Mo in MoSi₂) for 10 cases in TiC, ZrC, NbC, NiAl, MoSi₂, TiSi₂, CoSi₂ and TiN, and 9 were too high. That misses our mark for the values. The other functionals erred alike. The cell's size and the search's limits explain a part. The rest, which wasn't tested, is probably that real samples are off stoichiometry, and diffuse by clusters of defects or along boundaries. So diffusion in a real film may be many decades faster. The barrier wasn't checked apart from the other terms. In tests, a final mesh 1.6 times as dense moved 9 barriers by 0.01 eV on average (0.4% of their size, and 0.03 eV at most), and 21 vacancies' formation energies by 0.03 eV on average (1.4% of their size, and 0.13 eV at most). Cells of twice the size moved 14 barriers by 0.09 eV on average (3.0% of their size, and 0.39 eV at most), and 12 vacancies' formation energies by 0.07 eV on average (2.3% of their size, and 0.29 eV at most). VASP in our DFT code's place moved 7 barriers by 0.01 eV on average (0.3% of their size, and 0.02 eV at most), and 4 vacancies' formation energies by 0.01 eV on average (0.3% of their size, and 0.02 eV at most). The search can miss a lower path or form. Of 53 routes that a test searched again, twice as hard and with other potentials, 4 ended with a saddle or a resting form over 0.1 eV lower, and 2 with one that much higher, by up to 23% of the barrier. Binding energies are less sure in proportion. The denser mesh moved 7 of them by 0.03 eV on average (9% of their size, and 0.06 eV at most), and the larger cells moved 10 by 0.04 eV (10%, and 0.14 eV at most).", "doubts": ["Some of these results are doubtful; see the notes after them."], "host": {"name": "Ru₂Al₃", "structure": "Os₂Al₃ type", "space_group": "I4/mmm (139)", "r²SCAN lattice constants, Å": [3.077, 3.077, 14.287], "r²SCAN bulk modulus, GPa": 194, "supercell": "125 sites, at least 13.01 Å from their images", "formation energy, eV per atom": {"r²SCAN": -0.77, "PBEsol": -0.67, "RPBE": -0.67, "optB86b-vdW": -0.67}, "r²SCAN mean Bader charges, e": {"Ru": -2.96, "Al": 1.98}, "r²SCAN chemical potentials, in eV from the pure elements'": {"Ru-rich": {"Ru": 0.0, "Al": -1.28}, "Al-rich": {"Ru": -1.91, "Al": 0.0}}}, "values": {"migration barrier, eV": {"PBEsol": 3.21, "RPBE": 2.96, "optB86b-vdW": 3.09}, "vacancy's formation energy, eV": {"against pure Ru": {"r²SCAN": 2.63, "PBEsol": 2.42, "RPBE": 2.33, "optB86b-vdW": 2.38}, "Ru-rich": {"r²SCAN": 2.63, "PBEsol": 2.42, "RPBE": 2.33, "optB86b-vdW": 2.38}, "Al-rich": {"r²SCAN": 0.71, "PBEsol": 0.74, "RPBE": 0.64, "optB86b-vdW": 0.71}}, "activation energy with equilibrium vacancies, eV": {"Ru-rich": {"r²SCAN": 5.15, "PBEsol": 4.93, "RPBE": 4.64, "optB86b-vdW": 4.81}, "Al-rich": {"RPBE": 2.96, "optB86b-vdW": 3.14}}, "r²SCAN binding energy of a pair 5.3 Å apart, partly with the quicker settings, eV": 0.07, "the path's highest hop that moves the guest": {"in which": "an atom of Al moves 2.42 Å, an atom of Al moves 2.42 Å and the guest moves 1.11 Å", "its top over the lowest pair, eV": {"r²SCAN": 2.04, "PBEsol": 1.74, "RPBE": 1.66, "optB86b-vdW": 1.68}}, "directions": "That barrier is for travel within the (0 0 1) plane or any equivalent. A vacancy that goes further than 5.5 Å from the guest wasn't tried, and might open more directions at that barrier.", "migration barrier in all three dimensions (an upper bound), eV": {"r²SCAN": 6.38, "PBEsol": 6.22, "RPBE": 5.71, "optB86b-vdW": 5.92}}, "rates": {"about": "Each is log₁₀ of a rate in s⁻¹, as ν exp(−E/kT) with that functional's energy. ν is 4.1 THz, the frequency in a sine-shaped well of the limiting hop's r²SCAN height, length and mass. That leaves out the entropy and the number of equivalent hops, which can add two or more decades, and an error of 0.1 eV is 0.75 decades at 400 °C.", "one pair's passages over the highest saddle": {"100 °C": {"r²SCAN": -31.3, "PBEsol": -30.7, "RPBE": -27.4, "optB86b-vdW": -29.1}, "400 °C": {"r²SCAN": -11.7, "PBEsol": -11.4, "RPBE": -9.6, "optB86b-vdW": -10.5}, "800 °C": {"r²SCAN": -2.7, "PBEsol": -2.5, "RPBE": -1.3, "optB86b-vdW": -1.9}}}, "the lowest form, in r²SCAN": {"form": "The guest is on a site of Al, 0.2 Å from its centre. Empty or shared site: Ru (2.3 Å from the guest). An atom of Al (2.7 Å from the guest) stands on a site of Ru.", "guest's nearest atoms' distances, Å": {"Ru": [2.48, 2.55, 2.93], "Al": [2.65, 2.7, 2.71, 2.76, 2.81, 2.88, 2.88, 2.96]}, "guest's Bader charge, e": -0.96, "guest's Bader volume, Å³": 20.7, "guest's moment, μB": 0.0, "relaxation volume, Å³": 3.7}, "the highest saddle, in r²SCAN": {"on a hop in which": "an atom of Ru moves 3.01 Å", "that atom's nearest atoms' distances, Å": {"Al": [2.31, 2.45, 2.47], "Ge": [2.34]}, "guest's nearest atoms' distances, Å": {"Ru": [2.34, 2.46, 2.71], "Al": [2.46, 2.56, 2.65, 2.69, 2.78, 2.87, 2.88]}, "guest's Bader charge, e": -1.24, "guest's Bader volume, Å³": 19.6, "guest's moment, μB": 0.0, "relaxation volume, Å³": 8.8, "atoms around the guest (x y z from it, Å)": "Ru -1.89 0.10 -1.39; Al 1.29 -1.44 1.52; Ru 1.17 1.58 -1.48; Al 1.24 1.75 1.40; Al 1.44 -1.43 -1.70; Al -1.88 -1.27 1.44; Ru -0.26 0.15 2.69; Al -1.83 1.57 1.39; Al 2.85 0.23 -0.15; Al -0.43 -2.83 -0.24; Al -0.22 0.22 -3.18; Al -0.37 3.19 -0.30"}, "path": {"about": "Energies here are r²SCAN's with the quicker settings, over form A, which is the lowest with the final ones. These hops can be repeated without end, and each round advances the guest by 3.08 Å along [0 1 0] on average.", "forms": {"A": {"energy, eV": 0.0, "form": "The guest is on a site of Al, 0.2 Å from its centre. Empty or shared site: Ru (2.3 Å from the guest). An atom of Al (2.7 Å from the guest) stands on a site of Ru."}, "B": {"energy, eV": 0.32, "form": "The guest is on a site of Al, 0.57 Å from its centre. Empty or shared site: Ru (2.0 Å from the guest). An atom of Al (2.9 Å from the guest) stands on a site of Ru."}, "C": {"energy, eV": 0.71, "form": "The guest is on a site of Ru, 0.27 Å from its centre. Empty or shared site: Al (2.4 Å from the guest). An atom of Al (3.1 Å from the guest) stands on a site of Ru."}, "D": {"energy, eV": 0.18, "form": "The guest is on a site of Ru, 0.2 Å from its centre. Empty site: Ru (3.2 Å from the guest)."}}, "hops": [{"from": "A", "to": "B", "in which": "an atom of Ru moves 3.01 Å", "top, eV": 3.17}, {"from": "B", "to": "B", "in which": "an atom of Al moves 2.42 Å, an atom of Al moves 2.42 Å and the guest moves 1.11 Å", "top, eV": 2.04}, {"from": "B", "to": "A", "in which": "an atom of Ru moves 3.01 Å", "top, eV": 3.17}, {"from": "A", "to": "C", "in which": "the guest moves 2.18 Å", "top, eV": 0.81}, {"from": "C", "to": "D", "in which": "an atom of Al moves 2.43 Å", "top, eV": 1.19}, {"from": "D", "to": "C", "in which": "an atom of Al moves 2.43 Å", "top, eV": 1.19}, {"from": "C", "to": "A", "in which": "the guest moves 2.18 Å", "top, eV": 0.81}]}, "notes_on_the_results": {"doubts": ["A host atom's hop limits the path, and atoms can take wrong sites well under its top. Cycles with two host atoms on wrong sites weren't tried, so the barrier is an upper bound.", "The host's atoms are arranged otherwise in the lowest pair than round the lone vacancy. The other methods take r²SCAN's choice for each, which may itself make their binding energies differ."]}, "run_times": ["r²SCAN relaxation of the perfect supercell, in our DFT code (125 atoms): 48 s on 16 vCPUs (AMD EPYC).", "r²SCAN single points at the full cutoff, on the fine mesh with a search for lower electronic states, and on the coarse mesh, in our DFT code, 9 runs (124 to 125 atoms): 29 to 39 s each on one H100.", "single points in PBEsol, RPBE, optB86b-vdW, in our DFT code, 4 runs (124 to 125 atoms): 10 to 39 s each on one H100.", "relaxations of a reference crystal or molecule in each functional, in our DFT code, 8 runs (1 to 8 atoms): 5 to 53 s each on 8 vCPUs (AMD EPYC).", "a search for forms and paths with the learned potential PET-MAD-S 1.6, which only proposes structures (124 atoms): 2,097 s on 8 vCPUs (AMD EPYC).", "a stretch of the search for the lowest path, which is many r²SCAN relaxations and elastic bands, in our DFT code, 2 runs (124 atoms): 253 to 285 s each on one H100.", "a search for forms and paths with the learned potential PET-OMat-S 1.0, which only proposes structures (124 atoms): 1,501 s on 8 vCPUs (Intel Xeon).", "a search for single sites' forms with the learned potential PET-MAD-S 1.6, which only proposes structures, 2 runs (124 to 125 atoms): 90 to 248 s each on 4 vCPUs (AMD EPYC, Intel Xeon).", "r²SCAN relaxations of one site, in our DFT code, 2 runs (124 to 125 atoms): 59 to 99 s each on 8 vCPUs (AMD EPYC, AMD EPYC 9755)."]}